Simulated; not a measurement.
{"formula": "MnNi4Zn5", "space_group": "P4/mmm", "property": "electric field gradients and quadrupole couplings", "method": {"name": "r²SCAN", "program": "our DFT code", "known_error": "In our tests on 74 crystals, none a known magnet or with a U, 83 quadrupole couplings lay typically 10% from the measured ones, but small ones can be far off, and in four salts with nearly degenerate d orbitals Fe's Mössbauer splittings were mostly 1.6 to 3 times too large."}, "notes": ["The gradients are for atoms at rest. Vzz is the tensor's principal value of largest size. A coupling is the size of eQVzz/h, for the isotope's tabulated quadrupole moment Q (Stone, IAEA, INDC(NDS)-0833, 2021). A site's number counts its element's sites in the structure's order.", "The gradients are those of the magnetic state, whose order, uneven filling of the orbitals or slight distortion can give a site a gradient or an asymmetry that the structure's symmetry forbids. Where it makes a site's atoms differ, the largest is given. An NQR line leaves out the hyperfine field of that order, which would split it.", "The remaining notes are on the crystal's structure and ground state.", "r²SCAN can give a metal moments that are too large, or that the real one lacks, and can choose the wrong order."], "caution": "Some of these results are doubtful; see the notes after them.", "values": {"sites": {"Mn": {"Vzz_1e21_V_per_m2": 0.65, "asymmetry": 0.0, "Vzz_axis": "along c", "isotope": "55Mn", "quadrupole_coupling_size_MHz": 5.21, "highest_NQR_line_MHz": 1.56}, "Ni1": {"Vzz_1e21_V_per_m2": 1.32, "asymmetry": 0.0, "isotope": "61Ni", "quadrupole_coupling_size_MHz": 5.17, "highest_NQR_line_MHz": 2.58}, "Ni2": {"Vzz_1e21_V_per_m2": 1.27, "asymmetry": 0.0, "isotope": "61Ni", "quadrupole_coupling_size_MHz": 4.96, "highest_NQR_line_MHz": 2.48}, "Zn1": {"Vzz_1e21_V_per_m2": -0.91, "asymmetry": 0.0, "isotope": "67Zn", "quadrupole_coupling_size_MHz": 2.69, "highest_NQR_line_MHz": 0.808}, "Zn2": {"Vzz_1e21_V_per_m2": -2.22, "asymmetry": 0.0, "isotope": "67Zn", "quadrupole_coupling_size_MHz": 6.55, "highest_NQR_line_MHz": 1.96}, "Zn3": {"Vzz_1e21_V_per_m2": -0.87, "asymmetry": 0.0, "isotope": "67Zn", "quadrupole_coupling_size_MHz": 2.55, "highest_NQR_line_MHz": 0.766}}}, "structure": {"cell": {"a": 2.724, "c": 16.304}, "sites": [["Mn", "1a", 0, 0, 0], ["Ni", "2g", 0, 0, 0.2131], ["Ni", "2g", 0, 0, 0.4044], ["Zn", "1d", 0.5, 0.5, 0.5], ["Zn", "2h", 0.5, 0.5, 0.1168], ["Zn", "2h", 0.5, 0.5, 0.3086]], "relaxed_in": "r²SCAN", "starting_structure": "a calculated one from the Alexandria database"}, "ground_state": {"method": "r²SCAN", "program": "our DFT code", "energy_above_hull_meV_per_atom": 32, "magnetic_order": "antiferromagnetic", "kind_of_order_is_decided_in_this_method": false}, "notes_on_the_results": {"notes": ["At Mn, a coarser mesh of k-points changes the gradient by 11%.", "By Löwdin's projections, Mn's d orbitals hold 5.77 electrons, and dxy + dx²−y² − (dxz + dyz)/2 − dz² is −0.08, with z along the axis of Vzz. These counts move charge from anions to cations, so they compare only between sites with like neighbours, and to about 0.03 electron. A positive imbalance makes Vzz more positive, but uneven p orbitals, which aren't counted, often outweigh it.", "The gradient at Ni1 and Ni2 is less sure than the known error says. In our repeats of gradients over 0.3 × 10²¹ V/m² that passed our other checks, our DFT code's and VASP's sizes differed by over a quarter at 17 of 48 sites of Ni and 12 of 44 of Ir, against 4% of all others.", "At Ni1, Ni2, Zn1, Zn2 and Zn3, a coarser mesh of k-points may change the gradient by up to a quarter, or by 0.04 × 10²¹ V/m² where it is small.", "The remaining notes are on the crystal's structure and ground state.", "The crystal's relaxation moved far from the starting structure.", "The magnetic order is undecided, since the lowest states are too close to rank with confidence."]}, "run_times": {"this_property": ["Our DFT code, r²SCAN single point with electric field gradients, 2 runs (20 atoms, spin-polarised): 41 s (338 k-points) and 73 s (784 k-points) on 16 vCPUs (AMD EPYC).", "Our DFT code, r²SCAN single point (20 atoms, 338 k-points, spin-polarised): 58 s on 16 vCPUs (AMD EPYC).", "Together these used 46 vCPU-minutes."]}}